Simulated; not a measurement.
{"formula": "BiCu2Te2", "space_group": "P6_3/mmc", "property": "optical response and colour of a metal", "method": {"name": "r²SCAN+rVV10", "program": "dft", "known_error": "In our tests on 21 metals, its reflectance near 633 nm missed the measured one by 4 percentage points in the median, but by 19 to 28 in copper, TiN and AuAl₂, and in an earlier test by 38 in VN."}, "notes": ["The spectrum is that of independent particles, without local fields or spin–orbit coupling. The free electrons' damping isn't calculated, but taken as 0.1 eV. The transitions between bands are smeared by 0.1 eV, and their lifetimes, which would smooth peaks and dips, are left out.", "A reflectance is a flat surface's at normal incidence, and the colour is that of its mirror reflection in daylight. They and ε are means over polarisations. The film is free-standing and has that mean ε, and the sunlight is AM1.5G. The sphere is far smaller than the wavelength, and a value for a range is a mean over photon energy.", "r²SCAN+rVV10 puts the filled d bands of Cu too high, so any transitions from them begin too low, in a true metal by some tenths of an eV. Local fields would change ε most for light polarised perpendicular to its layers.", "The lowest plasmon is taken as the first energy at which ε₁ rises through zero with an ε₂ under 2, or under 5 if that zero is sharp. The strongest peak of energy loss can lie far higher. Over 8 eV ε₁ often grazes zero, so the plasmon can be many eV wide, and another zero could have counted. Its energy hasn't been tested against measurement."], "structure": {"cell": {"a": 4.184, "c": 15.713}, "sites": [["Bi", "2c", "1/3", "2/3", 0.25], ["Cu", "4e", 0, 0, 0.1562], ["Te", "4f", "1/3", "2/3", 0.5923]], "relaxed_in": "r²SCAN+rVV10", "starting_structure": "a calculated one from the Alexandria database"}, "values": {"unscreened_plasma_energy_of_free_electrons_eV": 3.37, "polarisation_of_plasmon_and_onset": "none, as they are those of the mean ε", "lowest_plasmon_eV": 16.23, "interband_onset_eV": null, "reflectance_percent": {"450 nm": 63, "550 nm": 59, "633 nm": 59, "650 nm": 59}, "permittivity_at_633_nm": {"ε1": 1.5, "ε2": 29}, "interband_ε2": {"0.5 eV": 10, "0.75 eV": 11, "1 eV": 22, "1.25 eV": 35, "1.5 eV": 38, "2 eV": 29, "3 eV": 13, "5 eV": 8.9}, "colour_CIELAB": {"L*": 82, "a*": 1, "b*": -3, "C*": 3}, "sunlight_absorbed_by_an_opaque_piece_percent": 42, "daylight_through_a_10_nm_film_percent": 16, "width_of_hyperbolic_range_eV": 0.0, "absorption_of_a_small_sphere_in_water_um2_per_um3": {"400 to 700 nm": 13, "700 to 1350 nm": 3.1}, "mean_interband_ε2_from_800_to_2500_nm": 24}, "ground_state": {"method": "r²SCAN+rVV10", "program": "dft", "energy_above_hull_meV_per_atom": 96, "magnetic_order": "none"}, "notes_on_the_results": {"notes": ["The free electrons' plasma energy is 3.37 eV (3.4 across c and 3.3 along c). The mean ε₁ first rises through zero at 0.61 eV, but with an ε₂ of 13 that is too damped to count as a plasmon. The lowest zero that is sharp, or has little loss, is the plasmon at 16.23 eV.", "Up to 8 eV, the mean ε₂ of the transitions between bands has local peaks of 39 at 1.4 eV and 12 at 4.7 eV. It is already over 1 at 0.3 eV, the lowest energy that is looked at, so no onset is given. A clear window, in which it stays under 1 just above the plasmon, is looked for only where the plasmon lies under 5 eV.", "At 633 nm, by axis, ε is −1.8 + 28i across c and 8.2 + 31i along c. Depending on the polarisation, it reflects 60% across c and 57% along c, a contrast of 3 points.", "Between 0.5 and 5 eV, a small sphere of it in water absorbs with its most prominent peak at 3.66 eV, where its cross-section for each volume is 57 μm² per μm³ and ε is −1.7 + 6.1i for the polarisation that absorbs most. The sphere's plasmon needs ε₁ near −3.5 and a small ε₂.", "From 1.71 eV to 2.53 eV, ε₁ is negative for one polarisation and positive for another, and that is the widest of several such stretches. But to count as hyperbolic it has to be larger in size than ε₂ in both, and no such range is 0.05 eV wide. Within that stretch it comes nearest at 2.20 eV, where ε is −4.6 + 25i across c and 3.4 + 26i along c."]}, "run_times": {"this_property": ["r²SCAN+rVV10 single point with independent-particle optics (10 atoms, 363 k-points, 153 bands, k·p interpolation between the k-points): 2.6 min on 4 vCPUs (Intel Xeon)."]}}